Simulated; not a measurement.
{"formula": "Ag3In(IO3)6", "space_group": "P-1", "property": "spin–orbit splittings at the band edges", "method": {"name": "r²SCAN with spin–orbit coupling", "program": "dft", "known_error": "In our tests on 11 semiconductors with no atom heavier than tellurium, r²SCAN's split-off energies were typically 5% under the measured ones (in Carrier and Wei, arXiv:cond-mat/0403409), while its gaps are usually too narrow, and its spin splittings have had only one test against measurement (Sakano et al., arXiv:1205.3005)."}, "notes": ["The bands, and so the gap, were made self-consistent with spin–orbit coupling, with no atom moved.", "The crystal has an inversion, which with time reversal keeps every level twofold, so no band's spins are split.", "Coordinates of k are in the reciprocal axes of the conventional cell.", "The remaining notes are on the crystal's structure and ground state.", "r²SCAN puts Cu's and Ag's filled d levels too high, so such a compound's gap is typically 0.8 to 1.5 eV too narrow, and can close.", "With spin–orbit coupling a gap in r²SCAN is usually too narrow, so it needn't be nearer the real one than the gap without."], "caution": "The crystal's structure or ground state is in some doubt; see the notes after the results.", "structure": {"cell": {"a": 8.087, "b": 10.443, "c": 11.128, "alpha": 74.99, "beta": 89.75, "gamma": 75.46}, "sites": [["Ag", "1a", 0, 0, 0], ["Ag", "1f", 0.5, 0, 0.5], ["Ag", "2i", 0.0732, 0.6112, 0.0926], ["Ag", "2i", 0.3851, 0.4003, 0.3754], ["In", "1b", 0, 0, 0.5], ["In", "1d", 0.5, 0, 0], ["I", "2i", 0.04, 0.6173, 0.6028], ["I", "2i", 0.1718, 0.2002, 0.1621], ["I", "2i", 0.2337, 0.807, 0.281], ["I", "2i", 0.2662, 0.196, 0.6888], ["I", "2i", 0.3246, 0.8112, 0.7521], ["I", "2i", 0.472, 0.3799, 0.9196], ["O", "2i", 0.0443, 0.785, 0.8945], ["O", "2i", 0.0453, 0.8231, 0.1826], ["O", "2i", 0.0397, 0.1969, 0.4234], ["O", "2i", 0.0541, 0.4186, 0.2469], ["O", "2i", 0.1418, 0.3931, 0.4895], ["O", "2i", 0.1431, 0.9549, 0.3442], ["O", "2i", 0.2128, 0.6673, 0.4099], ["O", "2i", 0.2064, 0.3393, 0.0362], ["O", "2i", 0.2363, 0.9553, 0.6088], ["O", "2i", 0.2709, 0.0541, 0.0958], ["O", "2i", 0.2746, 0.3376, 0.7512], ["O", "2i", 0.3142, 0.6687, 0.6896], ["O", "2i", 0.3472, 0.0486, 0.8266], ["O", "2i", 0.3592, 0.5897, 0.1857], ["O", "2i", 0.4218, 0.618, 0.9341], ["O", "2i", 0.4422, 0.8074, 0.0421], ["O", "2i", 0.4586, 0.1819, 0.6025], ["O", "2i", 0.4556, 0.1924, 0.285]], "relaxed_in": "r²SCAN", "starting_structure": "a measured one from the Crystallography Open Database"}, "values": {"r²SCAN_gap_without_the_coupling_eV": 2.58, "r²SCAN_gap_with_the_coupling_eV": 2.48, "valence_top_at": "zone-boundary point k = (0, 0.5, 0)", "conduction_bottom_at": "zone-boundary point k = (0, 0.5, 0)", "valence_spin_splitting_meV": 0, "valence_spin_splitting_coefficient_α_eV_Å": 0, "conduction_spin_splitting_meV": 0, "conduction_spin_splitting_coefficient_α_eV_Å": 0}, "ground_state": {"method": "r²SCAN", "program": "dft", "energy_above_hull_meV_per_atom": 5, "magnetic_order": "none"}, "notes_on_the_results": {"notes": ["Without the coupling, neither edge is a threefold level that lies clear of the other bands, so no split-off energy is given.", "The remaining notes are on the crystal's structure and ground state.", "The ground state's band edges weren't searched for again with spin–orbit coupling, so its gap with that may be too wide."]}, "run_times": {"this_property": ["r²SCAN+SOC single point with band energies (56 atoms, 12 k-points, with a search for the band edges over many further k-points): 55 s on 16 vCPUs (AMD EPYC)."]}}